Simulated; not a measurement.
{"formula": "Ca2NiCuP2", "space_group": "P-6m2", "property": "orbital make-up of the electronic states", "method": {"name": "r²SCAN, with Löwdin's projections of the states", "program": "our DFT code", "known_error": "In our tests on 61 crystals, our DFT code and VASP agreed within 0.05 eV on a centre and 1 point on a share nine times in ten, but another choice of orbitals often changes a share by 10 to 60% of itself, and typically moves a centre by 0.1 eV, or by 0.3 for an early metal's d and 0.7 for a metal's p."}, "notes": ["Our DFT code projects the states on free atoms' orbitals, made orthogonal by Löwdin's method, and our own script averages over energy, so counts and shares are approximate.", "A shell's centre is the mean energy of the middle 80% of its filled states, over all its element's atoms, and its marks are the means around their 10% and 90% points. Its count includes its share of the bonds, so a formally empty shell has one too.", "Energies are from the Fermi level, and states are counted down to −12 eV, or −17 for P 3p. A shell may have gaps between its marks, so its centre is a mean and needn't be a level. Weight in a distant band can pull a mark far out, and the centre too.", "Densities of states are of both spins, and are converged to about 5%, except beside narrow peaks and in dips. Those at the Fermi level are averaged over about 0.1 eV, so beside a steep edge they take in its tail.", "The rest of the states lies in shells that aren't named, such as most elements' outer s, or in no orbital, as between the atoms. Most metals' empty p shells aren't projected on, so their neighbours' counts and shares take in part of that weight.", "The empty d shell of Ca is projected on for the shares, and not for the counts.", "The d shell of Ca is wide enough to take in part of the neighbours' states, so its weight at the Fermi level can be too high."], "structure": {"cell": {"a": 3.899, "c": 8.222}, "sites": [["Ca", "2g", 0, 0, 0.2439], ["Ni", "1c", "1/3", "2/3", 0], ["Cu", "1f", "2/3", "1/3", 0.5], ["P", "1d", "1/3", "2/3", 0.5], ["P", "1e", "2/3", "1/3", 0]], "relaxed_in": "r²SCAN", "starting_structure": "a calculated one from the Open Quantum Materials Database"}, "values": {"filled_shells": {"Ni 3d": {"electrons_per_atom": 9.0, "centre_eV": -1.57, "lower_mark_eV": -3.5, "upper_mark_eV": -0.5}, "Cu 3d": {"electrons_per_atom": 9.7, "centre_eV": -3.38, "lower_mark_eV": -4.5, "upper_mark_eV": -2.0}, "P 3p": {"electrons_per_atom": 4.5, "centre_eV": -3.21, "lower_mark_eV": -5.2, "upper_mark_eV": -0.7}}, "states_at_the_fermi_level_per_eV_per_atom": 0.28, "mean_states_per_eV_per_atom_in_ranges_from_the_fermi_level": {"−1.5 to 0 eV": 0.87, "−0.3 to 0 eV": 0.59, "0 to 0.3 eV": 0.2, "0 to 1.5 eV": 0.27}, "shares_at_the_fermi_level_percent": {"Ni 3d": 40, "P 3p": 33, "Ca 3d": 13, "Cu 3d": 7, "the rest": 8}, "states_at_the_fermi_level_per_eV_per_atom_of_its_element": {"Ca 3d": 0.11, "Ni 3d": 0.66, "Cu 3d": 0.11, "P 3p": 0.28}}, "ground_state": {"method": "r²SCAN", "program": "our DFT code", "energy_above_hull_meV_per_atom": 7, "magnetic_order": "none"}, "notes_on_the_results": {"notes": ["Within 1.5 eV of the Fermi level the density of states, per eV and atom and averaged over about 0.1 eV, is highest (2.35) at the lower end of that range. Within 1.5 eV of the Fermi level it is lowest (0.13) at +0.65 eV."]}, "run_times": {"this_property": ["Our DFT code, r²SCAN single point with density of states, 2 runs (6 atoms, 605 k-points, 2,888-point k-mesh for the density of states): 44 s each on 4 vCPUs (AMD EPYC).", "Of these, the runs added for the analysis of the shells (methods run: r²SCAN) used 2.9 vCPU-minutes.", "Of these, the runs added for the analysis of the Fermi level (methods run: r²SCAN) used 2.9 vCPU-minutes.", "A calculation may also rest on runs that weren't added for it."]}}